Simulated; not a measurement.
{"defect": "interstitial O", "place": "0.5 Å into the amorphous Al₂O₃ from interface 2, the lower (001) face of Si under Al₂O₃", "stack": "Al₂O₃ on Si(001)", "series": ["interstitial O in a stack of Al₂O₃ on Si(001), by its depth at interface 2, the lower (001) face of Si under Al₂O₃"], "model": "The clean cell has 255 atoms and is 10.9 × 10.9 Å in the plane. It repeats 17 Å of Si and 15 Å of amorphous Al₂O₃, with no vacuum. The cell is a periodic stack of 17 Å of Si(001), at its own r²SCAN lattice in the plane, and 15 Å of amorphous Al₂O₃, of about 3.2 g/cm³. The channel's two faces have 24 Si–O and 4 Si–H bonds, and 2 Si–Si between their own atoms. The film has just enough oxygen to close every shell. The learned potentials NEP89 and PET-MAD melted the film and cooled it over about 110 ps, with restraints that kept the faces' chosen bonds, the layers and a small dipole, and kept it from crystallising. It was chosen from several such quenches for a clean gap and a weak field in the channel, in r²SCAN. r²SCAN made and undid 12 defects in it, to let it settle, and relaxed its atoms and its period. A real interface has many local structures, and this is only one model. The disorder of so small a cell leaves a built-in field of about 0.7 V/nm in the film, in HSE06, which shifts its levels with depth.", "method": "Plane-wave PAW DFT in our DFT code, with waves that fade out about a cutoff of 510 eV and end at 561, the one k-point (¼, ¼, ¼) and 0.01 eV of Gaussian smearing. The meta-GGA r²SCAN and the screened hybrid HSE06 each relaxed all the atoms, at a fixed lattice. The learned potential PET-MAD, which knows no charge, relaxed 107 starts near this site and proposed 24 forms. Rough neutral single points, and then the relaxed states' orbitals, suggested which charges could be stable with the Fermi level between about -1.6 and 2.1 eV on HSE06's scale below. No charge past ±4 was tried, nor past ±2 in a cell that differs from the clean one only by an O atom or an added H. r²SCAN relaxed the likeliest forms, and some that were built by rule, with the charge +1, 0, −1 or −2. In each charge that it held, it also relaxed any new form among the lowest two that another learned potential found from those forms and 32 or more distortions. That search had two rounds, whose starts and forms are counted together, repeats included. The second had more and other distortions, and handed up to twice as many forms to r²SCAN. Where the added atom had taken a like atom's site, the atoms were numbered anew so that the interstitial comes last, if that centred the model of the images better or let a lower form at the same place count. HSE06 relaxed the lowest of them and further starts, with the charge +1, 0, −1 or −2. Each charge's lowest state was then solved again, in every functional, with a free spin and a search for lower electronic states. A charge counts only if it stays at the defect. Its periodic images are removed by this study's own solution of Komsa and Pasquarello's model, with a Gaussian charge and a fitted dipole between layers of calculated permittivity, lined up at the far atoms. As a check, HSE06 relaxed each state again in a cell of twice the area, without that search. A layer's band edges are calculated apart, in the same functional on a k-mesh, and lined up by the potential at its inner atoms. They are the bulk material's, and lack a thin layer's confinement, though a monolayer's are those of the lone sheet. A crystal's have r²SCAN's shift from spin–orbit coupling, which nothing else has, and a glass's lie in the tails of its bands. No energy has vibrations or temperature.", "known_errors": "Against 10 measured levels of dangling bonds at Si and SiC under SiO₂, HSE06 was 0.58 eV off on average (28% of the gap). That failed our check, as it did no better between like cases than predicting no change. On Si its +1/0 levels were on average 0.31 eV too low (28%), and its 0/−1 levels 0.13 eV too high (12%). On SiC those of a C adatom over a second-layer C, which may not be the measured centre, were 2.01 eV too high (62%). Against 46 measured levels of main-group defects in bulk crystals, placed in the middle of such stacks' channels, HSE06 gave a value for 43, and was 0.13 eV off on average (7% of the gap). That missed our marks, but beat predicting no change between like cases. Against 24 measured levels of transition metals placed likewise, HSE06 was 0.18 eV off on average (13% of the gap). That passed our check. Against 9 measured levels in insulators, which are less surely assigned, HSE06 gave a value for 7, and was 0.54 eV off on average (8% of the insulator's calculated gap), mostly too low. That missed our marks, but beat predicting no change between like cases. Against 36 measured valence offsets at insulators, HSE06 was 0.73 eV off on average (36% of their size), mostly too low. That missed our marks, but beat predicting no change between like cases. HSE06's isotropic hyperfine couplings were a median of 22% from 9 measured ones. That missed our marks, but beat predicting no change between like cases. This stack's HSE06 barrier for holes from Si into amorphous Al₂O₃, as a mean over its interfaces, is 0.44 eV (14%) under the median of 4 laboratories' measurements, which span 0.8 eV. This stack's HSE06 barrier for electrons from the valence edge of Si into amorphous Al₂O₃, as a mean over its interfaces, is 0.74 eV (22%) under the median of 2 laboratories' measurements. A 4×4 k-mesh moved r²SCAN's formation energies of seven defects by up to 0.03 eV (about 1%) in a stack on Si that is 12 Å wide, and a Si vacancy's by 0.18 eV (about 5%) in one of 11 Å. The search for forms had one round unless the method says two, and it can miss a lower one, above all in a glass. After one round, a harder search put some charge over 0.1 eV lower in r²SCAN in 18 of 70 random defects, by 0.55 eV on average (19% of those formation energies) and up to 1.3. After two, a third round did so in 8 of 50 others, by 0.47 eV on average (23% of those formation energies) and up to 1.0. A state with fewer than two unpaired electrons had our DFT code's light search for lower electronic states, and its standard one lowered none of 180 such states. In 139 defects, VASP's r²SCAN levels on the same structures differed by 0.02 eV on average (0.8% of the first layer's HSE06 gap).", "notes": ["In HSE06's charge −2 the stack has rebonded well beyond the defect, and an atom over 5 Å away has moved by over 1 Å. Its energy and levels include that rearrangement.", "A cell of twice the area moves HSE06's energy of charge 0 by -0.16 eV and −2 by -0.35 eV, so the values aren't converged to better than that.", "The defect may have further levels in its own layer's wider gap, since a charge whose orbital lies in the bands of Si can't be kept on it here.", "In charge −2 it lies 4.7 Å into the amorphous Al₂O₃ from interface 2, the lower (001) face of Si under Al₂O₃."], "conventions": "Edges, levels and orbitals count from each functional's own valence edge of Si, where that layer comes nearest to the defect. A formation energy has the Fermi level there, and exchanges atoms with O₂ molecules. Atoms keep their numbers in the clean stack. The near atoms' places count from the defect's centre, with z across the layers. Each is at its periodic image nearest that, so a bond may cross the cell's edge. An IAO charge is an atom's charge in our DFT code's intrinsic atomic orbitals. A distortion includes any shift of whole layers against each other, which so small a cell can exaggerate.", "band_edges_eV": {"HSE06": {"Si": {"valence": 0.0, "conduction": 1.13}, "amorphous Al₂O₃": {"valence": -3.39, "conduction": 2.05}}, "HISS": {"Si": {"valence": 0.0, "conduction": 1.41}, "amorphous Al₂O₃": {"valence": -3.85, "conduction": 2.66}}, "TASK": {"Si": {"valence": 0.0, "conduction": 1.0}, "amorphous Al₂O₃": {"valence": -3.07, "conduction": 3.05}}, "r²SCAN": {"Si": {"valence": 0.0, "conduction": 0.76}, "amorphous Al₂O₃": {"valence": -2.79, "conduction": 1.58}}, "G₀W₀ from HSE06, in the bulk crystal, on HSE06's scale, with no like correction to the defect's levels": {"known_error": "G₀W₀'s edges aren't shown to be better than the hybrids'. It has no vertex terms or vibrations, its gap of Si is 1.41 eV, or 26% over the 1.12 measured at room temperature, and a start from r²SCAN made seven crystals' gaps 6 to 15% narrower.", "Si": {"valence": -0.55, "conduction": 0.86}}}, "lowest held charges as the Fermi level rises through the gap of Si": {"HSE06": ["0", "−2"], "HISS": ["0", "−2"], "TASK": ["0", "−2"], "r²SCAN": ["0", "−2"]}, "charge_transition_levels": [{"charges": "0/−2", "eV": {"HSE06": 0.7, "HISS": 0.94, "TASK": 0.33, "r²SCAN": 0.4}, "against Si": {"in the gap": ["HSE06", "HISS", "TASK", "r²SCAN"]}, "in_HSE06": {"both_charges_can_be_the_lowest": true, "mass_weighted_distortion_angstrom_root_u": 23.3, "note": "The two charges differ in their bonds, so the distortion and any relaxation energy include that rebonding, which may have a barrier.", "from the edges of Si, eV": {"over_valence": 0.7, "under_conduction": 0.42}, "from the edges of amorphous Al₂O₃, eV": {"over_valence": 4.1, "under_conduction": 1.34}, "eV in a cell of twice the area": 0.61}}], "charge_states": [{"charge": "0", "formation_energy_eV": {"HSE06": -2.16, "HISS": -2.32, "r²SCAN": -2.38}, "in_HSE06": {"net_spin_moment_mu_B": 0, "atoms": [{"atom": "O256", "bonds_angstrom": {"Si1": 1.613, "Si8": 1.681}, "bond_angles_degrees": [144.0], "iao_charge": -0.87}, {"atom": "Si1", "bonds_angstrom": {"O256": 1.613, "O119": 1.665, "O117": 1.703, "Si16": 2.26}, "bond_angles_degrees": [86.8, 108.6, 111.2, 111.6, 118.2, 118.7], "iao_charge": 1.4, "iao_charge_in_the_clean_stack": 0.96}, {"atom": "Si9", "bonds_angstrom": {"Si17": 2.323, "Si18": 2.33, "Si2": 2.435, "Si16": 2.479}, "bond_angles_degrees": [96.7, 96.9, 97.8, 106.1, 118.2, 142.5], "iao_charge": -0.09, "iao_charge_in_the_clean_stack": -0.14}, {"atom": "Si8", "bonds_angstrom": {"H126": 1.493, "O256": 1.681, "Si5": 2.354, "Si15": 2.416}, "bond_angles_degrees": [101.4, 101.8, 103.6, 105.4, 107.3, 134.4], "iao_charge": 0.61, "iao_charge_in_the_clean_stack": 0.07}, {"atom": "Si16", "bonds_angstrom": {"Si1": 2.26, "Si19": 2.382, "Si22": 2.404, "Si9": 2.479}, "bond_angles_degrees": [97.6, 101.3, 107.0, 112.5, 114.7, 123.0], "iao_charge": -0.1, "iao_charge_in_the_clean_stack": -0.08}], "new_bonds_angstrom": {"Si1–O256": 1.61, "Si8–O256": 1.68, "Si9–Si16": 2.48}, "broken_bonds_angstrom": {"Si1–Si9": 3.57, "Si8–Si16": 4.1}, "largest_move_of_a_host_atom_angstrom": {"within 5 Å": 1.33, "beyond": 0.38}, "included_correction_for_periodic_images_eV": 0.0, "near_atoms_angstrom": {"O256": [0.0, 0.0, 0.0], "Si1": [1.07, 1.13, 0.42], "Si8": [-1.4, -0.8, 0.48], "H126": [-1.82, -1.45, -0.79], "O119": [2.27, 1.3, -0.72], "O117": [0.68, 2.76, 0.11], "Si5": [-2.94, 0.95, 0.84], "Si16": [1.66, 0.94, 2.59], "O203": [2.76, -1.37, -1.76], "O123": [-3.28, 1.26, -0.72], "Al163": [3.5, 0.03, -1.24], "O223": [1.13, -0.14, -3.59], "Si15": [-1.89, -2.52, 2.11], "O215": [-1.77, 1.04, -3.32], "Al182": [2.01, 3.04, -1.43], "Si13": [-1.89, 2.65, 2.22], "Si6": [-0.47, 3.84, 0.84], "Si22": [-0.37, 1.6, 3.69], "Si19": [2.34, -1.13, 3.57], "Si9": [3.38, 2.72, 2.62], "Si17": [2.14, 4.28, 3.82], "Si2": [4.54, 4.31, 1.19], "Si18": [5.04, 1.54, 3.75]}}, "change of HSE06's formation energy in a cell of twice the area, eV": -0.16, "higher_forms_without_the_electronic_search": {"r²SCAN": [{"eV_higher": 3.47, "net_spin_moment_mu_B": 0, "new_bonds_angstrom": {"Al150–O256": 1.96, "Al163–O256": 1.81, "O203–O256": 1.56}}, {"eV_higher": 4.19, "net_spin_moment_mu_B": 0, "new_bonds_angstrom": {"O119–O256": 1.5, "Al182–O256": 1.82}, "broken_bonds_angstrom": {"O119–Al182": 2.44}}]}}, {"charge": "−2", "formation_energy_eV": {"HSE06": -0.75, "HISS": -0.43, "r²SCAN": -1.58}, "in_HSE06": {"net_spin_moment_mu_B": 0, "atoms": [{"atom": "O256", "bonds_angstrom": {"Al162": 1.787, "Al252": 1.854, "Al151": 1.896}, "bond_angles_degrees": [100.5, 127.5, 130.4], "iao_charge": -0.89}, {"atom": "Al132", "bonds_angstrom": {"O198": 1.747, "O236": 1.846, "O164": 1.85, "O186": 1.851, "O178": 1.975}, "iao_charge": 1.31, "iao_charge_in_the_clean_stack": 1.29}, {"atom": "O201", "bonds_angstrom": {"Al254": 1.769, "Al148": 1.838, "Al250": 2.024}, "bond_angles_degrees": [101.9, 121.5, 136.2], "iao_charge": -0.88, "iao_charge_in_the_clean_stack": -0.88}, {"atom": "Al162", "bonds_angstrom": {"O198": 1.751, "O256": 1.787, "O128": 1.91, "O227": 1.932, "O152": 1.964}, "iao_charge": 1.32, "iao_charge_in_the_clean_stack": 1.32}, {"atom": "O228", "bonds_angstrom": {"Al212": 1.724, "Al192": 1.76, "Al143": 2.072}, "bond_angles_degrees": [89.8, 90.3, 122.4], "iao_charge": -0.92, "iao_charge_in_the_clean_stack": -0.91}, {"atom": "Al168", "bonds_angstrom": {"O239": 1.731, "O236": 1.756, "O177": 1.775, "O237": 1.797}, "bond_angles_degrees": [95.8, 96.3, 107.9, 110.8, 115.1, 124.9], "iao_charge": 1.31, "iao_charge_in_the_clean_stack": 1.29}, {"atom": "O196", "bonds_angstrom": {"Al169": 1.762, "Al161": 1.844, "Al220": 1.941}, "bond_angles_degrees": [104.6, 113.0, 126.4], "iao_charge": -0.89, "iao_charge_in_the_clean_stack": -0.87}, {"atom": "Al224", "bonds_angstrom": {"O149": 1.772, "O183": 1.8, "O242": 1.856, "O173": 1.86, "O166": 1.89}, "iao_charge": 1.31, "iao_charge_in_the_clean_stack": 1.28}], "new_bonds_angstrom": {"Al143–O228": 2.07, "Al151–O256": 1.9, "Al162–O256": 1.79, "Al174–O243": 2.11, "O201–Al250": 2.02, "Al252–O256": 1.85}, "broken_bonds_angstrom": {"Al132–O201": 2.71, "Al162–O228": 3.69, "Al168–O196": 2.44, "Al224–O243": 2.66, "O227–Al253": 2.64}, "largest_move_of_a_host_atom_angstrom": {"within 5 Å": 0.98, "beyond": 1.28}, "included_correction_for_periodic_images_eV": 0.31, "near_atoms_angstrom": {"H126": [-0.54, -1.17, -0.32], "Si8": [-1.02, -0.79, 1.04], "Si16": [0.7, 0.15, 2.32], "Si1": [1.94, 1.77, 1.16], "O119": [2.54, 1.4, -0.3], "Si5": [-2.76, 0.86, 0.82], "O117": [0.98, 3.0, 0.44], "O203": [2.54, -1.29, -1.64], "O123": [-3.04, 0.99, -0.75], "Al163": [3.41, 0.06, -1.16], "Al182": [1.94, 3.02, -1.27], "O223": [1.15, -0.19, -3.72], "Si15": [-1.98, -2.58, 2.2], "Si13": [-1.92, 2.68, 2.19], "O215": [-1.79, 1.04, -3.46], "Si6": [-0.42, 3.92, 0.89], "Al151": [2.39, 1.21, -3.73], "Al252": [1.05, 3.75, -3.59], "O256": [2.65, 3.03, -4.18], "Al254": [0.48, 0.65, -6.69], "O152": [4.95, 4.0, -3.61], "Al162": [3.87, 3.8, -5.23], "O201": [2.15, 0.73, -7.28], "Al250": [3.92, 1.39, -6.56], "O198": [3.03, 3.13, -6.62], "O128": [5.18, 2.47, -5.6], "O227": [3.85, -5.16, -5.09], "O173": [-1.47, 2.91, -8.61], "Al148": [1.96, 0.2, -9.03], "Al132": [2.84, 3.13, -8.35], "O178": [4.42, 1.94, -8.29], "O236": [1.47, 4.37, -8.43], "Al192": [-4.14, 5.34, -6.84], "Al220": [-0.31, 4.25, -8.74], "O164": [1.92, 2.01, -9.51], "O237": [2.87, -4.02, -8.59], "Al143": [-4.16, -3.49, -8.61], "O228": [-5.45, -4.5, -7.34], "O177": [0.34, -4.03, -9.41], "O166": [-3.5, 1.93, -9.64], "Al224": [-2.74, 3.65, -9.75], "O186": [4.09, 4.33, -9.02], "Al212": [4.4, -4.87, -8.67], "Al168": [1.75, -5.12, -9.45], "O242": [-1.71, 5.19, -9.65], "Al169": [1.13, 2.66, -10.96], "O196": [0.29, 4.16, -10.58], "O149": [-4.37, 4.27, -10.05], "O183": [-2.11, 3.4, -11.42], "O239": [2.62, -5.14, -10.94], "Al161": [-1.07, 4.93, -11.55]}}, "change of HSE06's formation energy in a cell of twice the area, eV": -0.35, "higher_forms_without_the_electronic_search": {"r²SCAN": [{"eV_higher": 0.72, "net_spin_moment_mu_B": 0, "new_bonds_angstrom": {"Si2–O147": 1.78, "O124–Al182": 1.93, "Al143–O228": 2.09, "Al151–O256": 1.85, "Al162–O256": 1.8, "Al174–O243": 2.11, "O201–Al250": 2.02, "Al252–O256": 1.78}, "broken_bonds_angstrom": {"O119–Al182": 2.78, "Al132–O201": 2.71, "O147–Al182": 3.92, "Al162–O228": 3.74, "Al168–O196": 2.45, "Al224–O243": 2.6}}, {"eV_higher": 1.23, "net_spin_moment_mu_B": 0, "new_bonds_angstrom": {"Si1–O256": 1.7, "Si5–O256": 1.69}, "broken_bonds_angstrom": {"Si1–Si9": 2.82, "Si5–Si12": 3.32, "O188–Al218": 2.63}}, {"eV_higher": 1.27, "net_spin_moment_mu_B": 0, "new_bonds_angstrom": {"Si1–O256": 1.63, "Si8–O256": 1.8}, "broken_bonds_angstrom": {"Si1–Si9": 3.12}}, {"eV_higher": 1.6, "net_spin_moment_mu_B": 0, "new_bonds_angstrom": {"Si8–O256": 1.64, "Al182–O256": 1.87}, "broken_bonds_angstrom": {"Si8–Si15": 3.64, "Al132–O186": 2.47, "O188–Al218": 2.59}}, {"eV_higher": 1.66, "net_spin_moment_mu_B": 0, "new_bonds_angstrom": {"Si6–O256": 1.64, "Si8–O256": 1.81}, "broken_bonds_angstrom": {"Si6–Si14": 3.52}}]}}], "to_add_to_HSE06's_formation_energies_eV": {"with O from amorphous Al₂O₃ that is in equilibrium with the element Al": 5.0}, "charges_tried_and_not_held": {"HSE06": {"+1": "a hole lay in the stack's own filled states, wholly or in part", "−1": "a hole lay in the stack's own filled states, wholly or in part"}, "r²SCAN": {"+1": "a hole lay in the stack's own filled states, wholly or in part", "−1": "a hole lay in the stack's own filled states, wholly or in part"}}, "agreement_of_the_functionals": {"formation_energies_of_one_sign": "2 of 2"}, "run_times": ["r²SCAN relaxation in our DFT code (255 atoms): 63 s on 16 vCPUs (AMD EPYC).", "search of the defect's forms with the learned potential PET-MAD, 2 runs (256 atoms): 469 to 621 s each on 16 vCPUs (AMD EPYC, Intel Xeon).", "r²SCAN single point with a search for lower states in our DFT code (255 atoms): 123 s on 16 vCPUs (AMD EPYC).", "r²SCAN rough single points on the proposed forms in our DFT code, 7 runs (256 atoms): 28 to 201 s each on 16 vCPUs (AMD EPYC 9755, Intel Xeon).", "r²SCAN relaxation in our DFT code, 17 runs (255 to 256 atoms): 10 to 20 s each on one H100.", "relaxations with a learned potential, and not DFT, 4 runs (256 atoms): 7 to 20 s each on one shared H100.", "r²SCAN single point with a search for lower states in our DFT code, 4 runs (256 atoms): 11 s each on one H100.", "HSE06 relaxation in our DFT code (255 atoms): 289 s on 16 vCPUs (AMD EPYC).", "HSE06 single point with a search for lower states in our DFT code (255 atoms): 433 s on 32 vCPUs (AMD EPYC).", "HSE06 relaxation in our DFT code, 6 runs (256 to 511 atoms): 14 to 43 s each on one H100.", "HSE06 single point with a search for lower states in our DFT code, 3 runs (256 atoms): 32 to 38 s each on one H100.", "HISS single point with a search for lower states in our DFT code, 2 runs (256 atoms): 47 to 55 s each on one H100.", "HISS single point with a search for lower states in our DFT code (255 atoms): 512 s on 32 vCPUs (AMD EPYC).", "TASK single point with a search for lower states in our DFT code, 2 runs (256 atoms): 11 s each on one H100.", "TASK single point with a search for lower states in our DFT code (255 atoms): 87 s on 16 vCPUs (AMD EPYC).", "HSE06 relaxation in our DFT code (510 atoms): 31 s on one H200."]}